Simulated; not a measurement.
{"formula": "Ca2LaSbO6", "space_group": "P2_1/c", "property": "Raman spectrum", "method": {"name": "harmonic modes at Γ, from force constants, Born charges and Raman tensors by perturbation theory in r²SCAN, with Placzek's formula for a powder's areas at 532 nm and 300 K, off resonance", "program": "The DFT code, with our own scripts for the modes, their symmetries and their areas", "known_error": "In our tests on 40 insulators, half of 110 measured Raman lines were met within 1.4%, and nine in ten within 7%; the line of largest area was the one that is measured strongest in 8 of 10 crystals (whose spectra we took from memory), and no efficiency was set against a measured one."}, "notes": ["Strongest means of largest area. Widths aren't calculated, and a narrow line may stand taller.", "Only a few kinds of bond are examined in naming a mode's motion, so it may also stretch others.", "Wavevectors q are in the reciprocal axes of the conventional cell.", "The values leave out spin–orbit coupling.", "The remaining notes are on the crystal's structure and ground state.", "A real form can lie above another if it is made at high pressure or temperature. DFT can also misrank two forms, as r²SCAN puts rutile above anatase, and hcp Co above bcc.", "The gap in r²SCAN is typically 20 to 30% too narrow, by our tests."], "caution": "Some of these results are doubtful; see the notes after them.", "structure": {"cell": {"a": 5.67, "b": 5.984, "c": 10.044, "beta": 124.73}, "sites": [["Ca", "4e", 0.2497, 0.0488, 0.737], ["La", "2a", 0, 0, 0], ["Sb", "2d", 0.5, 0, 0.5], ["O", "4e", 0.1551, 0.0756, 0.278], ["O", "4e", 0.2553, 0.6708, 0.046], ["O", "4e", 0.4191, 0.2249, 0.0838]], "relaxed_in": "r²SCAN", "starting_structure": "a calculated one from the Materials Project"}, "values": {"lines_allowed_by_symmetry": 24, "strongest_line_cm-1": 693, "strongest_line_percent_of_area": 25, "strongest_line_efficiency_1e-9_per_cm_per_sr": 100, "total_efficiency_1e-9_per_cm_per_sr": 400, "lines": [{"frequency_cm-1": 94, "symmetry": "Ag", "area_percent_of_strongest": 4, "kinetic_energy_and_motion": "Ca 52%, O 48%"}, {"frequency_cm-1": 133, "symmetry": "Bg", "area_percent_of_strongest": 16, "kinetic_energy_and_motion": "O 74%, Ca 26%; turns SbO₆ groups"}, {"frequency_cm-1": 145, "symmetry": "Ag", "area_percent_of_strongest": 7, "kinetic_energy_and_motion": "O 76%, Ca 24%; turns SbO₆ groups"}, {"frequency_cm-1": 192, "symmetry": "Bg", "area_percent_of_strongest": 2, "kinetic_energy_and_motion": "Ca 78%, O 22%"}, {"frequency_cm-1": 194, "symmetry": "Ag", "area_percent_of_strongest": 1, "kinetic_energy_and_motion": "Ca 94%"}, {"frequency_cm-1": 208, "symmetry": "Bg", "area_percent_of_strongest": 14, "kinetic_energy_and_motion": "O 50%, Ca 50%"}, {"frequency_cm-1": 218, "symmetry": "Bg", "area_percent_of_strongest": 11, "kinetic_energy_and_motion": "Ca 55%, O 45%"}, {"frequency_cm-1": 248, "symmetry": "Ag", "area_percent_of_strongest": 36, "kinetic_energy_and_motion": "Ca 56%, O 44%"}, {"frequency_cm-1": 254, "symmetry": "Bg", "area_percent_of_strongest": 1, "kinetic_energy_and_motion": "O 58%, Ca 42%"}, {"frequency_cm-1": 256, "symmetry": "Ag", "area_percent_of_strongest": 14, "kinetic_energy_and_motion": "Ca 58%, O 42%"}, {"frequency_cm-1": 272, "symmetry": "Bg", "area_percent_of_strongest": 4, "kinetic_energy_and_motion": "O 63%, Ca 37%; turns SbO₆ groups"}, {"frequency_cm-1": 300, "symmetry": "Ag", "area_percent_of_strongest": 12, "kinetic_energy_and_motion": "O 89%; turns SbO₆ groups"}, {"frequency_cm-1": 379, "symmetry": "Ag", "area_percent_of_strongest": 15, "kinetic_energy_and_motion": "O 97%; bends SbO₆ groups"}, {"frequency_cm-1": 389, "symmetry": "Bg", "area_percent_of_strongest": 2, "kinetic_energy_and_motion": "O 94%; bends SbO₆ groups"}, {"frequency_cm-1": 404, "symmetry": "Ag", "area_percent_of_strongest": 30, "kinetic_energy_and_motion": "O 99%; bends SbO₆ groups"}, {"frequency_cm-1": 422, "symmetry": "Ag", "area_percent_of_strongest": 18, "kinetic_energy_and_motion": "O 100%; bends SbO₆ groups"}, {"frequency_cm-1": 424, "symmetry": "Bg", "area_percent_of_strongest": 31, "kinetic_energy_and_motion": "O 99%; bends SbO₆ groups"}, {"frequency_cm-1": 450, "symmetry": "Bg", "area_percent_of_strongest": 14, "kinetic_energy_and_motion": "O 99%; bends SbO₆ groups"}, {"frequency_cm-1": 494, "symmetry": "Ag", "area_percent_of_strongest": 15, "kinetic_energy_and_motion": "O 100%; stretches Sb–O antisymmetrically"}, {"frequency_cm-1": 521, "symmetry": "Bg", "area_percent_of_strongest": 17, "kinetic_energy_and_motion": "O 100%; stretches Sb–O antisymmetrically"}, {"frequency_cm-1": 524, "symmetry": "Ag", "area_percent_of_strongest": 23, "kinetic_energy_and_motion": "O 100%; stretches Sb–O antisymmetrically"}, {"frequency_cm-1": 626, "symmetry": "Bg", "area_percent_of_strongest": 5, "kinetic_energy_and_motion": "O 96%; stretches Sb–O antisymmetrically"}, {"frequency_cm-1": 693, "symmetry": "Ag", "area_percent_of_strongest": 100, "kinetic_energy_and_motion": "O 100%; stretches Sb–O symmetrically"}, {"frequency_cm-1": 693, "symmetry": "Bg", "area_percent_of_strongest": 3, "kinetic_energy_and_motion": "O 100%; stretches Sb–O symmetrically"}], "optical_modes_by_where_symmetry_allows_them": {"Raman": "12Ag + 12Bg", "infrared": "17Au + 16Bu"}, "mean_electronic_permittivity": 3.8}, "ground_state": {"method": "r²SCAN", "program": "dft", "energy_above_hull_meV_per_atom": 64, "magnetic_order": "none"}, "notes_on_the_results": {"notes": ["In the vibration at 693 cm⁻¹, with the largest move of an atom taken as 0.1 Å, the first-order changes of length include +0.06 to +0.10 Å for Sb–O (1.98 to 2.02 Å long, and changing most at 1.98), −0.09 to −0.05 Å for La–O (2.33 to 2.45 Å long, and changing most at 2.33) and −0.04 to 0.00 Å for Ca–O (2.33 to 2.75 Å long, and changing most at 2.37).", "For the three strongest lines, the sites with at least 15% of the kinetic energy are: O2 (53%), O3 (23%) and O1 (23%) in the Ag line at 693 cm⁻¹; Ca (56%) and O1 (27%) in the Ag line at 248 cm⁻¹; O1 (47%), O3 (30%) and O2 (22%) in the Bg line at 424 cm⁻¹. An element's sites are numbered in the structure's order.", "Its harmonic spectrum, by frozen waves, has a mode of 66i cm⁻¹ at q = (1/2, 0, 0), so the crystal may distort at 0 K, and all of this is for the undistorted structure.", "The remaining notes are on the crystal's structure and ground state.", "The crystal lies 64 meV per atom above another structure of this formula, one from the Materials Project in space group Pc."]}, "run_times": {"this_property": ["r²SCAN DFPT Γ-point phonons, permittivity and Born charges with their ground state (20 atoms, 36 k-points, further k-points of its own for the field's response): 47 s on 16 vCPUs (AMD EPYC).", "r²SCAN DFPT Raman tensors and χ⁽²⁾ with their ground state (20 atoms, 18 k-points, 32-point k-mesh for the density and further k-points of its own for the field's response): 67 s on 16 vCPUs (AMD EPYC).", "Together these used 30 vCPU-minutes."]}}